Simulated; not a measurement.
{"series": "Ions by the loss of Cl from diatomic halogens, in the gas", "what_changes": "the two halogens", "about": "These values are gathered from the members' own records, and the series may have further members that aren't given here. A pair of members is compared in the methods that have both. The methods disagree on it if two put it in opposite orders, each by more than any stated margin, and it's otherwise too close to tell if one is within that margin. Signs are counted likewise. A percentage is null where the mean size is within the margin. Agreement between methods doesn't show that they're right.", "quantities": [{"quantity": "the threshold at 0 K of dissociative ionisation, in eV", "methods_and_checks": ["A threshold is the least energy that an electron has to bring for the parts at rest, with no barrier or resonance calculated, and a negative one means that the step gives out energy. Single points in PySCF, in a triple-zeta basis with diffuse functions (quadruple zeta for CCSD(T)), on ωB97X-D3(BJ) structures, with a shared spin–orbit shift and, unless the value is vertical, zero-point energy. A member may never have been made. Each ion has the lowest form that any start reached. Other isomers weren't searched for, and may lie lower. The check that follows covers only the members that are marked as within it. On 16 measured thresholds of dissociative ionisation (of halomethanes, three hydrides and three carbonyls), ωB97M-V is off by a mean of 0.25 eV (2.1%), which passes the limit of 3% that was set beforehand, as do its trends."], "members": [{"member": "e⁻ + Cl2 → Cl⁺ + Cl + 2 e⁻", "note": "It's within the check.", "ωB97M-V": 15.48, "PBE0-D3(BJ)": 15.46, "r²SCAN-D4": 15.5, "B2GP-PLYP-D3(BJ)": 15.16, "CCSD(T)": 15.26}, {"member": "e⁻ + BrCl → Br⁺ + Cl + 2 e⁻", "ωB97M-V": 13.87, "PBE0-D3(BJ)": 13.99, "r²SCAN-D4": 14.05, "B2GP-PLYP-D3(BJ)": 13.72, "CCSD(T)": 13.79}, {"member": "e⁻ + ICl → I⁺ + Cl + 2 e⁻", "ωB97M-V": 12.36, "PBE0-D3(BJ)": 12.49, "r²SCAN-D4": 12.49, "B2GP-PLYP-D3(BJ)": 12.23, "CCSD(T)": 12.29}], "agreement": {"margin": 0.05, "all methods": {"on_each_member's_sign": {"agree": 3, "disagree": 0}, "on_each_pair's_order": {"agree": 3, "disagree": 0}}, "PBE0-D3(BJ) against ωB97M-V": {"on_each_member's_sign": {"agree": 3, "disagree": 0}, "on_each_pair's_order": {"agree": 3, "disagree": 0}, "mean_difference": 0.0767, "mean_absolute_difference_as_percent_of_the_mean_size": 0.6, "mean_absolute_difference_in_changes_between_members_as_percent_of_their_mean_size": 4.8}, "r²SCAN-D4 against ωB97M-V": {"on_each_member's_sign": {"agree": 3, "disagree": 0}, "on_each_pair's_order": {"agree": 3, "disagree": 0}, "mean_difference": 0.11, "mean_absolute_difference_as_percent_of_the_mean_size": 0.8, "mean_absolute_difference_in_changes_between_members_as_percent_of_their_mean_size": 5.1}, "B2GP-PLYP-D3(BJ) against ωB97M-V": {"on_each_member's_sign": {"agree": 3, "disagree": 0}, "on_each_pair's_order": {"agree": 3, "disagree": 0}, "mean_difference": -0.2, "mean_absolute_difference_as_percent_of_the_mean_size": 1.4, "mean_absolute_difference_in_changes_between_members_as_percent_of_their_mean_size": 6.1}, "CCSD(T) against ωB97M-V": {"on_each_member's_sign": {"agree": 3, "disagree": 0}, "on_each_pair's_order": {"agree": 3, "disagree": 0}, "mean_difference": -0.123, "mean_absolute_difference_as_percent_of_the_mean_size": 0.9, "mean_absolute_difference_in_changes_between_members_as_percent_of_their_mean_size": 4.8}}}, {"quantity": "the threshold at 0 K of dissociative attachment, with the electron on what remains, in eV", "methods_and_checks": ["A threshold is the least energy that an electron has to bring for the parts at rest, with no barrier or resonance calculated, and a negative one means that the step gives out energy. Single points in PySCF, in a triple-zeta basis with diffuse functions (quadruple zeta for CCSD(T)), on ωB97X-D3(BJ) structures, with a shared spin–orbit shift and, unless the value is vertical, zero-point energy. A member may never have been made. Each ion has the lowest form that any start reached. Other isomers weren't searched for, and may lie lower. Thresholds of attachment aren't checked against measurements."], "members": [{"member": "e⁻ + Cl2 → Cl⁻ + Cl", "ωB97M-V": -1.09, "PBE0-D3(BJ)": -1.03, "r²SCAN-D4": -1.1, "B2GP-PLYP-D3(BJ)": -1.23, "CCSD(T)": -1.16}, {"member": "e⁻ + BrCl → Br⁻ + Cl", "ωB97M-V": -1.07, "PBE0-D3(BJ)": -1.02, "r²SCAN-D4": -1.09, "B2GP-PLYP-D3(BJ)": -1.18, "CCSD(T)": -1.14}, {"member": "e⁻ + ICl → I⁻ + Cl", "ωB97M-V": -0.89, "PBE0-D3(BJ)": -0.84, "r²SCAN-D4": -0.9, "B2GP-PLYP-D3(BJ)": -0.95, "CCSD(T)": -0.9}], "agreement": {"margin": 0.05, "all methods": {"on_each_member's_sign": {"agree": 3, "disagree": 0}, "on_each_pair's_order": {"agree": 2, "disagree": 0, "too_close_to_tell": 1}}, "PBE0-D3(BJ) against ωB97M-V": {"on_each_member's_sign": {"agree": 3, "disagree": 0}, "on_each_pair's_order": {"agree": 2, "disagree": 0, "too_close_to_tell": 1}, "mean_difference": 0.0533, "mean_absolute_difference_as_percent_of_the_mean_size": 5.2, "mean_absolute_difference_in_changes_between_members_as_percent_of_their_mean_size": 5.0}, "r²SCAN-D4 against ωB97M-V": {"on_each_member's_sign": {"agree": 3, "disagree": 0}, "on_each_pair's_order": {"agree": 2, "disagree": 0, "too_close_to_tell": 1}, "mean_difference": -0.0133, "mean_absolute_difference_as_percent_of_the_mean_size": 1.3, "mean_absolute_difference_in_changes_between_members_as_percent_of_their_mean_size": 5.0}, "B2GP-PLYP-D3(BJ) against ωB97M-V": {"on_each_member's_sign": {"agree": 3, "disagree": 0}, "on_each_pair's_order": {"agree": 2, "disagree": 0, "too_close_to_tell": 1}, "mean_difference": -0.103, "mean_absolute_difference_as_percent_of_the_mean_size": 10.2, "mean_absolute_difference_in_changes_between_members_as_percent_of_their_mean_size": 40.0}, "CCSD(T) against ωB97M-V": {"on_each_member's_sign": {"agree": 3, "disagree": 0}, "on_each_pair's_order": {"agree": 2, "disagree": 0, "too_close_to_tell": 1}, "mean_difference": -0.05, "mean_absolute_difference_as_percent_of_the_mean_size": 4.9, "mean_absolute_difference_in_changes_between_members_as_percent_of_their_mean_size": 30.0}}}, {"quantity": "the threshold at 0 K of dissociative attachment, with the electron on what is lost, in eV", "methods_and_checks": ["A threshold is the least energy that an electron has to bring for the parts at rest, with no barrier or resonance calculated, and a negative one means that the step gives out energy. Single points in PySCF, in a triple-zeta basis with diffuse functions (quadruple zeta for CCSD(T)), on ωB97X-D3(BJ) structures, with a shared spin–orbit shift and, unless the value is vertical, zero-point energy. A member may never have been made. Each ion has the lowest form that any start reached. Other isomers weren't searched for, and may lie lower. Thresholds of attachment aren't checked against measurements."], "members": [{"member": "e⁻ + BrCl → Br + Cl⁻", "ωB97M-V": -1.43, "PBE0-D3(BJ)": -1.28, "r²SCAN-D4": -1.33, "B2GP-PLYP-D3(BJ)": -1.46, "CCSD(T)": -1.41}, {"member": "e⁻ + ICl → I + Cl⁻", "ωB97M-V": -1.55, "PBE0-D3(BJ)": -1.39, "r²SCAN-D4": -1.47, "B2GP-PLYP-D3(BJ)": -1.54, "CCSD(T)": -1.49}], "agreement": {"margin": 0.05, "all methods": {"on_each_member's_sign": {"agree": 2, "disagree": 0}, "on_each_pair's_order": {"agree": 1, "disagree": 0}}, "PBE0-D3(BJ) against ωB97M-V": {"on_each_member's_sign": {"agree": 2, "disagree": 0}, "on_each_pair's_order": {"agree": 1, "disagree": 0}, "mean_difference": 0.155, "mean_absolute_difference_as_percent_of_the_mean_size": 10.4, "mean_absolute_difference_in_changes_between_members_as_percent_of_their_mean_size": 8.3}, "r²SCAN-D4 against ωB97M-V": {"on_each_member's_sign": {"agree": 2, "disagree": 0}, "on_each_pair's_order": {"agree": 1, "disagree": 0}, "mean_difference": 0.09, "mean_absolute_difference_as_percent_of_the_mean_size": 6.0, "mean_absolute_difference_in_changes_between_members_as_percent_of_their_mean_size": 16.7}, "B2GP-PLYP-D3(BJ) against ωB97M-V": {"on_each_member's_sign": {"agree": 2, "disagree": 0}, "on_each_pair's_order": {"agree": 1, "disagree": 0}, "mean_difference": -0.01, "mean_absolute_difference_as_percent_of_the_mean_size": 1.3, "mean_absolute_difference_in_changes_between_members_as_percent_of_their_mean_size": 33.3}, "CCSD(T) against ωB97M-V": {"on_each_member's_sign": {"agree": 2, "disagree": 0}, "on_each_pair's_order": {"agree": 1, "disagree": 0}, "mean_difference": 0.04, "mean_absolute_difference_as_percent_of_the_mean_size": 2.7, "mean_absolute_difference_in_changes_between_members_as_percent_of_their_mean_size": 33.3}}}]}